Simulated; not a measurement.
{"formula": "CuAu4Zn7", "space_group": "P-1", "property": "Bader charges", "method": {"name": "r²SCAN, with Bader's analysis of the density", "program": "our DFT code", "known_error": "In our tests on over 100 crystals, our DFT code's and VASP's mean charges of an element differed by 0.01 e in the median, and by about 0.3 e at most, in perchlorates, where our DFT code's match a calculation with all the electrons."}, "notes": ["Sites are numbered by element in the order of the structure's list, and are given only where an element's atoms differ by 0.05 e or more.", "A Bader charge is not an oxidation state: in a salt it's usually smaller, and in an alloy it also counts how the atoms share the space.", "Our own script averages the atoms' charges, and gives any maximum of the density on a bond between two like atoms of a non-metal or metalloid to those atoms.", "Electrons between the atoms, as in an electride, count as an atom's unless the density has a maximum there.", "The values leave out spin–orbit coupling."], "structure": {"cell": {"a": 4.979, "b": 5.443, "c": 7.173, "alpha": 108.2, "beta": 100.03, "gamma": 94.01}, "sites": [["Cu", "1a", 0, 0, 0], ["Au", "2i", 0.2267, 0.375, 0.6826], ["Au", "2i", 0.2903, 0.9292, 0.3145], ["Zn", "1c", 0, 0.5, 0], ["Zn", "2i", 0.1907, 0.8579, 0.6623], ["Zn", "2i", 0.2728, 0.4308, 0.3313], ["Zn", "2i", 0.4766, 0.2372, 0.0071]], "relaxed_in": "r²SCAN", "starting_structure": "a calculated one from the Alexandria database"}, "values": {"mean_charges_e": {"Cu": -0.04, "Au": -0.67, "Zn": 0.39}, "charges_of_unlike_sites_e": {"Au1": -0.74, "Au2": -0.61, "Zn1": 0.38, "Zn2": 0.48, "Zn3": 0.42, "Zn4": 0.28}, "mean_basin_volumes_Å3": {"Cu": 13.3, "Au": 19.9, "Zn": 12.5}}, "ground_state": {"method": "r²SCAN", "program": "our DFT code", "energy_above_hull_meV_per_atom": 37, "magnetic_order": "none"}, "run_times": {"this_property": ["Our DFT code, r²SCAN single point with Bader charges (12 atoms, 480 k-points): 31 s on 16 vCPUs (AMD EPYC)."]}}